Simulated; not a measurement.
{"formula": "Ag2HgSnTeSe3", "space_group": "Cm", "property": "Seebeck coefficient against doping and temperature", "of": {"carriers": "holes"}, "method": {"name": "Boltzmann equation at a constant relaxation time, on r²SCAN's bands with spin–orbit coupling and without rVV10", "program": "The DFT code and BoltzTraP2 26.3.1", "known_error": "In our tests on six undoped semimetals at 300 K, it had the wrong sign in four, and missed the measured coefficients by 9 to 177 μV/K. In later tests with the DFT code on ScAs and WSi₂, whose bands overlap by over 1 eV, it had the right signs, and missed their small coefficients by up to 7 μV/K. In our tests on 18 doped crystals with gaps under 1 eV in r²SCAN, it missed 76 measured coefficients by 24 μV/K in the median, and nine in ten by under 100."}, "notes": ["BoltzTraP2 interpolated the bands from 432 k-points that symmetry leaves distinct, and misses further points near the edges by about 1 meV.", "The undoped values hang on the gap, and the coefficient above all on the assumption that electrons and holes have the same relaxation time.", "Each mass is that of one parabolic band with as many holes and the same conductivity or Seebeck coefficient. Those are of the holes alone, and count the undoped crystal's own among them.", "The values without an axis are for grains of all orientations side by side. In so low a symmetry the axes are the conductivity's principal ones, which are found anew at each doping and temperature.", "While one sign of carrier conducts, the coefficient depends on how the relaxation time changes with energy, and not on its length. The second set of values has scattering in proportion to the density of states, which in doped crystals missed measurements by more, nearly always falling short, and sometimes had the wrong sign.", "Doping only moves the Fermi level in the static crystal's bands, which is crude at 10²¹ per cm³. Phonon drag and polarons are left out, and whether the crystal can be so doped or so heated isn't calculated.", "The remaining notes are on the crystal's structure and ground state.", "r²SCAN+rVV10 puts Cu's and Ag's filled d levels too high, so such a compound's gap is typically 0.6 to 1.1 eV too narrow, and can close."], "caution": "Some of these results are doubtful; see the notes after them.", "values": {"net_doping_per_cm3": [1e+18, 1e+19, 1e+20, 1e+21], "seebeck_coefficient_microvolt_per_K": {"300 K": [-4, 162, 108, 55], "600 K": [-29, 40, 182, 96], "900 K": [-44, -15, 170, 127]}, "seebeck_coefficient_with_scattering_by_density_of_states_microvolt_per_K": {"300 K": [-115, -117, 14, 12], "600 K": [-75, -95, -102, 18], "900 K": [-53, -62, -109, -12]}, "seebeck_coefficient_by_axis_microvolt_per_K": {"best conducting": {"300 K": [44, 184, 108, 56], "600 K": [31, 106, 190, 94], "900 K": [21, 57, 204, 120]}, "second": {"300 K": [-34, 158, 116, 44], "600 K": [-63, 1, 177, 86], "900 K": [-86, -62, 137, 120]}, "third": {"300 K": [-103, 46, 78, 86], "600 K": [-116, -99, 121, 151], "900 K": [-121, -114, 47, 196]}}, "conductivity_over_relaxation_time_1e18_per_ohm_m_s": {"300 K": [0.65, 0.91, 5.3, 31], "600 K": [1.9, 1.8, 4.6, 30], "900 K": [3.7, 3.6, 4.8, 28]}, "conductivity_over_relaxation_time_by_axis_1e18_per_ohm_m_s": {"best conducting": {"300 K": [1.1, 1.8, 11, 66], "600 K": [2.9, 3.0, 9.6, 63], "900 K": [5.2, 5.2, 9.2, 58]}, "second": {"300 K": [0.47, 0.59, 3.7, 20], "600 K": [1.6, 1.4, 3.2, 19], "900 K": [3.3, 3.1, 3.4, 18]}, "third": {"300 K": [0.39, 0.31, 1.1, 5.9], "600 K": [1.3, 1.0, 1.0, 6.8], "900 K": [2.6, 2.3, 1.6, 7.9]}}, "undoped_seebeck_coefficient_microvolt_per_K": {"300 K": -36, "600 K": -35, "900 K": -47}, "undoped_seebeck_coefficient_with_scattering_by_density_of_states_microvolt_per_K": {"300 K": -107, "600 K": -72, "900 K": -52}, "undoped_seebeck_coefficient_by_axis_microvolt_per_K": {"best conducting": {"300 K": 7, "600 K": 23, "900 K": 17}, "second": {"300 K": -64, "600 K": -68, "900 K": -88}, "third": {"300 K": -113, "600 K": -117, "900 K": -121}}, "undoped_conductivity_over_relaxation_time_1e18_per_ohm_m_s": {"300 K": 0.68, "600 K": 2.0, "900 K": 3.8}, "undoped_conductivity_over_relaxation_time_by_axis_1e18_per_ohm_m_s": {"best conducting": {"300 K": 1.1, "600 K": 2.9, "900 K": 5.2}, "second": {"300 K": 0.5, "600 K": 1.7, "900 K": 3.4}, "third": {"300 K": 0.44, "600 K": 1.4, "900 K": 2.7}}, "undoped_carriers_of_each_sign_per_cm3": {"300 K": 2e+18, "600 K": 7.9e+18, "900 K": 2e+19}, "fermi_level_below_the_valence_band_top_eV": {"300 K": [-0.02, 0.02, 0.1, 0.28], "600 K": [-0.08, -0.05, 0.06, 0.27], "900 K": [-0.13, -0.11, 0.0, 0.24]}, "conductivity_mass_in_electron_masses": {"300 K": [0.36, 0.39, 0.53, 0.91], "600 K": [0.56, 0.57, 0.65, 0.95], "900 K": [0.74, 0.74, 0.78, 1.0]}, "seebeck_mass_in_electron_masses": {"300 K": [0.63, 0.68, 0.86, 1.9], "600 K": [0.95, 0.96, 1.1, 1.7], "900 K": [1.2, 1.2, 1.3, 1.6]}, "highest_power_factor_over_relaxation_time_1e10_W_per_m_K2_s": {"300 K": 9.3, "600 K": 28, "900 K": 45}, "doping_at_that_power_factor_per_cm3": {"300 K": 1e+21, "600 K": 1e+21, "900 K": 1e+21}, "seebeck_coefficient_at_that_power_factor_microvolt_per_K": {"300 K": 55, "600 K": 98, "900 K": 129}, "with_a_coefficient_of_at_least_100_microvolt_per_K": {"highest_power_factor_over_relaxation_time_1e10_W_per_m_K2_s": {"300 K": 6.3, "600 K": 28}, "doping_at_that_power_factor_per_cm3": {"300 K": 8e+19, "600 K": 9e+20}, "seebeck_coefficient_at_that_power_factor_microvolt_per_K": {"300 K": 117, "600 K": 101}}, "gap_of_these_bands_eV": 0.0}, "structure": {"cell": {"a": 8.707, "b": 8.533, "c": 7.527, "beta": 124.39}, "sites": [["Ag", "4b", 0, 0.227, 0], ["Hg", "2a", 0.4573, 0, 0.4825], ["Sn", "2a", 0.9608, 0, 0.482], ["Te", "2a", 0.3457, 0, 0.7621], ["Se", "2a", 0.8391, 0, 0.7203], ["Se", "4b", 0.3599, 0.2592, 0.2341]], "relaxed_in": "r²SCAN+rVV10", "starting_structure": "a calculated one from the Open Quantum Materials Database"}, "ground_state": {"method": "r²SCAN+rVV10", "program": "dft", "energy_above_hull_meV_per_atom": 33, "magnetic_order": "none"}, "notes_on_the_results": {"notes": ["The undoped crystal's own electrons and holes change the coefficient by 10 μV/K or more up to 10¹⁹ per cm³ at 300 K, up to 10²⁰ at 600 K and up to 10²⁰ at 900 K, and the second set's often at heavier doping and lower temperature too. Those values, of which some even have their sign reversed, hang on the gap, and on giving electrons and holes the same relaxation time. r²SCAN can close a real gap. HSE06 gives these bands a gap of 0.23 eV.", "The bands have next to no gap or overlap, against a gap or overlap of under 0.05 eV without spin–orbit coupling. A narrow gap or an overlap can change much with the method, and these results with it.", "Within 0.3 eV of their top, the valence bands have maxima at a point near k = (0.06, 0, −0.07) (2 valleys, with one spin). Here k is in the reciprocal axes of the conventional cell. Valleys with a barrier of under 15 meV between them count as one. Where the coupling parts the spins, a valley that is named for a point may lie beside it.", "If the real crystal has a gap, even HSE06 may leave it too narrow or closed, since the structure was relaxed without one, which can move the bonds that set it.", "The highest power factor is sought among the dopings of 10¹⁷ to 10²¹ per cm³ that give the coefficient the carriers' own sign, and leave the Fermi level within 0.5 eV of the gap. At 300 K it is still rising at one of those limits. At 300 and 600 K its coefficient is under 100 μV/K in size, so the carriers' own conduction of heat would leave a poor thermoelectric."]}, "run_times": {"this_property": ["r²SCAN single point, 2 runs (8 atoms): 8 s (45 k-points) and 22 s (180 k-points) on 4 vCPUs (AMD EPYC).", "r²SCAN single point (8 atoms, 384 k-points): 22 s on 16 vCPUs (AMD EPYC).", "r²SCAN single point with band energies (8 atoms, 200 k-points, bands at 304 k-points): 27 s on 16 vCPUs (AMD EPYC).", "r²SCAN single point with band energies (8 atoms, 200 k-points, bands at 16 k-points): 29 s on 4 vCPUs (AMD EPYC).", "r²SCAN+SOC single point with band energies, 4 runs (8 atoms, 245 k-points): from 60 s (bands at 55 k-points) to 2.5 min (bands at 176 k-points) on 16 vCPUs (AMD EPYC), summing to 6.2 min.", "BoltzTraP2, band interpolation and Boltzmann transport (8 atoms, 10 bands, 432 irreducible k-points): 19 s on 4 vCPUs (AMD EPYC).", "BoltzTraP2, band interpolation and search for valleys (8 atoms, 10 bands, 432 irreducible k-points): 16 s on 4 vCPUs (AMD EPYC).", "Together these used 2.0 vCPU-hours."]}}